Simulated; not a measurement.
{"formula": "Rb3KNp2Se6", "space_group": "C2/m", "property": "orbital make-up of the electronic states", "method": {"name": "r²SCAN+rVV10, with Löwdin's projections of the states", "program": "our DFT code", "known_error": "In our tests on 61 crystals, our DFT code and VASP agreed within 0.05 eV on a centre and 1 point on a share nine times in ten, but another choice of orbitals often changes a share by 10 to 60% of itself, and typically moves a centre by 0.1 eV, or by 0.3 for an early metal's d and 0.7 for a metal's p."}, "notes": ["Our DFT code projects the states on free atoms' orbitals, made orthogonal by Löwdin's method, and our own script averages over energy, so counts and shares are approximate.", "A shell's centre is the mean energy of the middle 80% of its filled states, over all its element's atoms, and its marks are the means around their 10% and 90% points. Its count includes its share of the bonds, so a formally empty shell has one too.", "Energies are from the valence-band top, and states are counted down to −12 eV, or −17 for Rb 4p, K 3p, Np 6d and Se 4p. A shell may have gaps between its marks, so its centre is a mean and needn't be a level. Weight in a distant band can pull a mark far out, and the centre too.", "In reality the 5f states of Np are much changed by spin–orbit coupling and by correlation, which are left out, so their figures are only a rough guide.", "The shares of the highest filled and the lowest empty state are means over any states that are degenerate with them. Those within 0.3 eV can differ, since a flatter band nearby can outweigh that state.", "The rest of the states lies in shells that aren't named, such as most elements' outer s, or in no orbital, as between the atoms. Most metals' empty p shells aren't projected on, so their neighbours' counts and shares take in part of that weight.", "The d shell of Np is wide enough to take in part of the neighbours' states, so its weight in the filled states can be too high.", "These states are calculated without spin–orbit coupling, which would split Rb 4p and Se 4p.", "The remaining notes are on the crystal's structure and ground state.", "A partly filled 5f shell has several states in r²SCAN, and a calculation can end in one that is up to 0.1 eV per atom above the lowest, with another gap and another ranking of the magnetic orders.", "The ground state's moments on neptunium are the spins alone, without the orbital moments that spin–orbit coupling brings. The real moments on neptunium, and their order, may be quite different, or they may vanish.", "r²SCAN puts the filled 5f levels of neptunium too high and the empty ones too low, so the real gap may be much wider than r²SCAN's.", "With spin–orbit coupling a gap in r²SCAN+rVV10 is usually too narrow, so it needn't be nearer the real one than the gap without.", "r²SCAN+rVV10 can choose the wrong magnetic order, or give one to a crystal that really has none."], "caution": "The crystal's structure or ground state is in some doubt; see the notes after the results.", "values": {"filled_shells": {"Rb 4p": {"electrons_per_atom": 6.0, "centre_eV": -10.67, "lower_mark_eV": -11.2, "upper_mark_eV": -10.0}, "K 3p": {"electrons_per_atom": 6.0, "centre_eV": -12.75, "lower_mark_eV": -12.8, "upper_mark_eV": -12.3}, "Np 6d": {"electrons_per_atom": 2.3, "centre_eV": null, "lower_mark_eV": null, "upper_mark_eV": -1.1}, "Np 5f": {"electrons_per_atom": 3.9, "centre_eV": -0.83, "lower_mark_eV": -1.7, "upper_mark_eV": -0.2}, "Se 4p": {"electrons_per_atom": 4.7, "centre_eV": -1.5, "lower_mark_eV": -2.8, "upper_mark_eV": -0.5}}, "shares_within_0.3_eV_of_the_valence_band_top_percent": {"Se 4p": 51, "Np 5f": 44, "Np 6d": 3, "the rest": 3}, "shares_within_0.3_eV_of_the_conduction_band_bottom_percent": {"Np 5f": 84, "Se 4p": 12, "Np 6d": 3, "the rest": 2}, "shares_of_the_highest_filled_state_percent": {"Se 4p": 58, "Np 5f": 38, "Np 6d": 2, "the rest": 3}, "shares_of_the_lowest_empty_state_percent": {"Np 5f": 88, "Se 4p": 8, "Np 6d": 2, "the rest": 2}}, "structure": {"cell": {"a": 19.929, "b": 4.303, "c": 9.469, "beta": 106.08}, "sites": [["Rb", "2a", 0, 0, 0], ["Rb", "4i", 0.3461, 0, 0.6675], ["K", "2c", 0, 0, 0.5], ["Np", "4i", 0.3319, 0, 0.1689], ["Se", "4i", 0.1725, 0, 0.6343], ["Se", "4i", 0.1804, 0, 0.0477], ["Se", "4i", 0.4717, 0, 0.2403]], "relaxed_in": "r²SCAN+rVV10", "starting_structure": "a calculated one from the Alexandria database"}, "ground_state": {"method": "r²SCAN+rVV10", "program": "our DFT code", "energy_above_hull_meV_per_atom": 37, "magnetic_order": "antiferromagnetic", "kind_of_order_is_decided_in_this_method": false}, "notes_on_the_results": {"notes": ["Part of Np 6d lies far down, among the s bands, which pull its lower mark down to −11.8 eV, and can pull its centre too, which comes out at −3.25 eV, so neither is given as a value.", "The highest energy at which Rb 4p holds most of the states is −9.76 eV, and the next band begins 6.40 eV above that. The highest energy at which K 3p holds most of the states is −12.61 eV, and the next band begins 0.05 eV above that.", "The remaining notes are on the crystal's structure and ground state.", "Against the structure on which the magnetic orders were first compared, the lowest one's relaxation strains the crystal by up to 1.9%."]}, "run_times": {"this_property": ["Our DFT code, r²SCAN+rVV10 single point with density of states (12 atoms, 196 k-points, 1,014-point k-mesh for the density of states, spin-polarised): 17 min on 16 vCPUs (Intel Xeon)."]}}